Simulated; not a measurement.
{"formula": "YbNi2Si2", "space_group": "I4/mmm", "property": "electric field gradients and quadrupole couplings", "method": {"name": "r²SCAN", "program": "our DFT code", "known_error": "In our tests on 74 crystals, none a known magnet or with a U, 83 quadrupole couplings lay typically 10% from the measured ones, but small ones can be far off, and in four salts with nearly degenerate d orbitals Fe's Mössbauer splittings were mostly 1.6 to 3 times too large."}, "notes": ["The gradients are for atoms at rest. Vzz is the tensor's principal value of largest size. A coupling is the size of eQVzz/h, for the isotope's tabulated quadrupole moment Q (Stone, IAEA, INDC(NDS)-0833, 2021).", "Spin–orbit coupling is left out, which can move the gradients at and beside Yb. In our tests it moved some heavy elements' by next to nothing, and Bi's in Bi₂Se₃ by over half.", "The gradient at Ni is less sure than the known error says. In our repeats of gradients over 0.3 × 10²¹ V/m² that passed our other checks, our DFT code's and VASP's sizes differed by over a quarter at 17 of 48 sites of Ni and 12 of 44 of Ir, against 4% of all others.", "The gradients are those of the magnetic state, whose order, uneven filling of the orbitals or slight distortion can give a site a gradient or an asymmetry that the structure's symmetry forbids. Where it makes a site's atoms differ, the largest is given. An NQR line leaves out the hyperfine field of that order, which would split it.", "The remaining notes are on the crystal's structure and ground state.", "r²SCAN binds trivalent Yb too weakly, by about 0.6 eV for each Yb atom beyond its usual error, and divalent YbCl₂ by 0.4, in our tests against measurement. It also puts Yb's filled 4f levels too high, which narrows the gap of a compound of divalent Yb or closes it."], "caution": "Some of these results are doubtful; see the notes after them.", "structure": {"cell": {"a": 3.922, "c": 9.527}, "sites": [["Yb", "2a", 0, 0, 0], ["Ni", "4d", 0, 0.5, 0.25], ["Si", "4e", 0, 0, 0.3721]], "relaxed_in": "r²SCAN", "starting_structure": "a calculated one from the Materials Project"}, "values": {"sites": {"Yb": {"Vzz_1e21_V_per_m2": null}, "Ni": {"Vzz_1e21_V_per_m2": -0.47, "asymmetry": 0.0, "Vzz_axis": "along c", "isotope": "61Ni", "quadrupole_coupling_size_MHz": 1.84, "highest_NQR_line_MHz": 0.919}, "Si": {"Vzz_1e21_V_per_m2": 2.09, "asymmetry": 0.0}}}, "ground_state": {"method": "r²SCAN", "program": "our DFT code", "energy_above_hull_meV_per_atom": 0, "magnetic_order": "antiferromagnetic", "kind_of_order_is_decided_in_this_method": false}, "notes_on_the_results": {"notes": ["In 10²¹ V/m², Vzz comes out as −2.87 (asymmetry 0.00) at Yb. That isn't given as a value, since the f shell may be partly filled, and this calculation can't be relied on for which of its orbitals are filled.", "By Löwdin's projections, Ni's d orbitals hold 8.88 electrons, and dxy + dx²−y² − (dxz + dyz)/2 − dz² is −0.01, with z along the axis of Vzz. These counts move charge from anions to cations, so they compare only between sites with like neighbours, and to about 0.03 electron. A positive imbalance makes Vzz more positive, but uneven p orbitals, which aren't counted, often outweigh it.", "At Si, a coarser mesh of k-points may change the gradient by up to a quarter, or by 0.04 × 10²¹ V/m² where it is small.", "The remaining notes are on the crystal's structure and ground state.", "The magnetic order is undecided, since the lowest states are too close to rank with confidence. DFT often gives a metal weak moments that the real one lacks, so this one's may not be real.", "Spin–orbit coupling takes the ground state's density of states at the Fermi level from 1.10 to 1.44 per eV per atom. So large a change may come from a sharp peak, and is then unreliable.", "Spin–orbit coupling takes the ground state's largest spin moment from 0.32 to 0.16 μB."]}, "run_times": {"this_property": ["Our DFT code, r²SCAN single point with electric field gradients, 2 runs (10 atoms, spin-polarised): 65 s (1,280 k-points) and 76 s (2,700 k-points) on 16 vCPUs (AMD EPYC).", "Our DFT code, r²SCAN single point (10 atoms, 600 k-points, spin-polarised): 91 s on 4 vCPUs (AMD EPYC).", "Together these used 44 vCPU-minutes."]}}